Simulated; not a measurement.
{"formula": "ScTiC2", "space_group": "P6_3/mmc", "property": "relaxed structure and formation energy", "method": {"name": "r²SCAN", "program": "dft", "known_error": "On alloys and other crystals with few anions or none in our tests, it missed measured formation enthalpies by 0.05 eV per atom and volumes by 1.5% on average. Its competing phases and elements may have used any of our builds. Put on one zero, their energies agreed within 0.13 meV per atom in nine of ten, but about one magnetic run in fifty ended in another state."}, "notes": ["A learned potential took the relaxation's first steps, and DFT finished it. No distortion of lower symmetry was looked for, except any that an order of spins or orbitals brings, so the crystal may be unstable against one.", "The hull is built from a list of measured and predicted phases of these elements, in the same method. Most of those were relaxed by a learned potential and then loosely by DFT, which in a few left the potential's cell as it was.", "In our tests the cohesive energies of 22 transition metals missed by 0.4 eV per atom on average, and a compound carries its elements' errors in proportion.", "The states at the Fermi level are averaged over about 0.1 eV.", "Our list of phases has no other structure of this formula, so none was compared."], "structure": {"cell": {"a": 3.378, "c": 9.196}, "sites": [["Sc", "2a", 0, 0, 0], ["Ti", "2c", "1/3", "2/3", 0.25], ["C", "4f", "1/3", "2/3", 0.6594]], "relaxed_in": "r²SCAN", "before_relaxation": {"source": "a calculated one from the Alexandria database", "space_group": "P6_3/mmc", "cell": {"a": 3.393, "c": 9.195}, "sites": [["Sc", "2a", 0, 0, 0], ["Ti", "2c", "1/3", "2/3", 0.25], ["C", "4f", "1/3", "2/3", 0.6593]]}}, "values": {"formation_energy_eV_per_atom": -0.734, "energy_above_hull_meV_per_atom": 55, "cohesive_energy_eV_per_atom": 6.72, "band_gap_eV": 0.0, "states_at_fermi_level_per_eV_per_atom": 0.32, "unenhanced_sommerfeld_coefficient_mJ_per_K2_per_mol_of_atoms": 0.76, "density_g_per_cm3": 4.27, "volume_Å3_per_atom": 11.36, "magnetic_order": "none", "dimensions_of_bonding": 3, "is_polar": false, "nearest_neighbours_Å": {"C–C": 1.67, "Ti–C": 2.12, "Sc–C": 2.44}, "neighbours": {"Sc": "6 C at 2.44 Å, 6 Ti at 3.01 Å and 6 Sc at 3.38 Å [ScC₆ octahedron]", "Ti": "6 C at 2.12 Å, 6 Sc at 3.01 Å and 6 Ti at 3.38 Å", "C": "1 C at 1.67 Å, 3 Ti at 2.12 Å and 3 Sc at 2.44 Å"}, "lowest_mixture_of_other_formulas": [{"formula": "TiC", "space_group": "Fm-3m", "share_of_atoms": 0.5, "formation_energy_eV_per_atom": -0.98, "structure_is_from": "the Materials Project"}, {"formula": "Sc15C19", "space_group": "P4/mnc", "share_of_atoms": 0.274, "formation_energy_eV_per_atom": -0.563, "structure_is_from": "the Materials Project"}, {"formula": "Sc4C3", "space_group": "I-43d", "share_of_atoms": 0.226, "formation_energy_eV_per_atom": -0.641, "structure_is_from": "the Materials Project"}], "energy_above_that_mixture_meV_per_atom": 55}, "notes_on_the_results": {"notes": ["Through its 6 C, Sc shares edges with 6 Sc and 6 Ti, and corners with 6 Ti. Through its 6 C, Ti shares edges with 6 Sc and 6 Ti, and corners with 6 Sc.", "The formation energy is relative to hcp Sc (ferromagnetic in r²SCAN, unlike the real metal; the moments lower that metal by about 40 meV per Sc atom), ω-Ti (lower in r²SCAN than its usual form) and graphite.", "No lower state came from starting with parallel or opposed spins."]}, "run_times": {"relaxation_and_ground_state": ["The learned potential PET-MAD, first guess at the structure, which DFT may not use (8 atoms): 16 s on 4 vCPUs (AMD EPYC).", "r²SCAN single point, 8 runs (8 atoms): from 5 s (484 k-points, light settings) to 10 s (484 k-points, spin-polarised, light settings) on 4 vCPUs (AMD EPYC), summing to 61 s.", "r²SCAN single point, 3 runs (16 atoms, spin-polarised, light settings): from 9 s (242 k-points) to 12 s (216 k-points) on 16 vCPUs (AMD EPYC), summing to 33 s.", "r²SCAN relaxation (8 atoms, 484 k-points, 6 steps): 12 s on 4 vCPUs (AMD EPYC).", "r²SCAN relaxation (8 atoms, 1,350 k-points, 4 steps): 7 s on 16 vCPUs (AMD EPYC).", "r²SCAN single point with band energies (8 atoms, 720 k-points, bands at 184 k-points): 11 s on 4 vCPUs (AMD EPYC).", "Together these used 17 vCPU-minutes."]}}